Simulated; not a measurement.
{"formula": "MgNi2F6", "space_group": "P-31m", "property": "refractive index and optical absorption", "method": {"name": "r²SCAN+U by independent particles, moved to HSE06's gap, without excitons, local fields, phonons or spin–orbit coupling", "program": "dft", "known_error": "We have no test on magnets, and in our tests on 54 other crystals with direct gaps over 1.2 eV, it missed the refractive index measured below the gap by 3% on average."}, "notes": ["In a magnet one shift for all transitions is crude, and those within an ion's own shell, which colour many such crystals, are missing.", "The onsets share the error of HSE06's gap. In our tests on 44 magnetic insulators of 3d metals, HSE06 missed the measured gap, mostly an edge of absorption, by 0.7 eV on average, and was usually too wide.", "The remaining notes are on the crystal's structure and ground state.", "In our tests on five chlorides and bromides, the gap in r²SCAN with a U was up to 1.5 eV too narrow. We have tested no fluoride, whose gap may be several eV too narrow.", "r²SCAN+U can choose the wrong magnetic order, or give one to a crystal that really has none."], "caution": "The crystal's structure or ground state is in some doubt; see the notes after the results.", "structure": {"cell": {"a": 5.041, "c": 4.436}, "sites": [["Mg", "1a", 0, 0, 0], ["Ni", "2d", "1/3", "2/3", 0.5], ["F", "6k", 0.3305, 0, 0.2554]], "relaxed_in": "r²SCAN+U (U = 2.4 eV on Ni)", "starting_structure": "a calculated one from the Alexandria database"}, "values": {"refractive_index_at_long_wavelengths": 1.5, "electronic_permittivity": 2.26, "refractive_index_at_589_nm": 1.51, "refractive_index_at_589_nm_by_polarisation": {"across c": 1.52, "along c": 1.5}, "birefringence_at_long_wavelengths": 0.024, "birefringence_at_589_nm": 0.025, "abbe_number": 81, "onset_of_direct_absorption_at_1_per_μm_eV": 6.41, "onset_above_band_gap_eV": 0.01, "onset_of_direct_absorption_at_10_per_μm_eV": 8.13, "direct_absorption_at_589_nm_per_μm": 0, "efficiency_of_an_ideal_solar_cell_0.5_μm_thick_by_direct_absorption_percent": 0.0}, "ground_state": {"method": "r²SCAN+U", "program": "dft", "energy_above_hull_meV_per_atom": 28, "magnetic_order": "antiferromagnetic", "kind_of_order_is_decided_in_this_method": false}, "notes_on_the_results": {"notes": ["Every transition is moved up by 1.10 eV, which makes the least direct gap 6.41 eV, as in HSE06. That is also its band gap, to within 0.02 eV.", "The transition across r²SCAN+U's least direct gap is weak: its Kane energy 2|p|²/m is 0.01 eV, as a mean over polarisations (0.01 across c and 0.02 along c). No transition at that point up to 3.0 eV higher has a mean Kane energy of 1 eV.", "The polarisations' onsets lie close together: their spread, from where one reaches 1 per μm to where all do, is 0.01 eV.", "Up to 13 eV, the mean ε₂, smoothed, has peaks of 0.30 at 6.8 eV and 2.5 at 9.4 eV.", "The remaining notes are on the crystal's structure and ground state.", "The magnetic order is undecided, since the lowest states are too close to rank with confidence.", "The gap depends on the order: in r²SCAN+U and on the same k-points, another state, with a net moment of 4.0 μB per formula unit, has a gap that is 0.15 eV narrower."]}, "run_times": {"this_property": ["HSE06 single point with band energies (18 atoms, 48 k-points, bands at 4 k-points, spin-polarised): 31 s on 16 vCPUs (AMD EPYC).", "r²SCAN+U single point with independent-particle optics, 2 runs (18 atoms, 320 k-points, spin-polarised): 14 s (1 k-point for the optics, 51 empty bands) and 7.5 min (67 empty bands) on 16 vCPUs (AMD EPYC).", "Together these used 2.2 vCPU-hours."]}}